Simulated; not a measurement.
{"material": "amorphous Al₇₄Si₂₆ oxynitride with 11% N", "nominal_atomic_percent": {"Al": 29.08, "N": 6.68, "O": 54.03, "Si": 10.22}, "how_its_cells_were_made": "The learned potential PET-MAD-S 1.6 cooled 6 melts of about 98 atoms (starting temperature 3700 to 4000 K) at 81 to 88 K/ps, with its pressure corrected to DFT's, to 45% of their starting temperature, and then to 300 K in a few ps. VASP, in r²SCAN+rVV10 without spin, then relaxed each glass's atoms and volume at 0 K. Springs kept the hot anions from pairing. So fast a quench leaves more disorder than a real glass has, and the composition may really crystallise or unmix.", "cells": 6, "density": {"method": "The volume that VASP's r²SCAN+rVV10 gave after the learned potential's quench.", "known_error": "It was 4% from the measured density (root mean square) in 45 oxide glasses and dense films.", "g_per_cm3": 3.0}, "thermal_conductivity": {"method": "Calculated by the harmonic theory of Allen and Feldman, in r²SCAN+rVV10 without spin, by our plane-wave PAW DFT code. That relaxed each cell's atoms again at its volume, to 0.003 eV/Å, and found its force constants by perturbation theory, at 500 eV and Γ. They were interpolated to 4×4×4 wavevectors, with the long-ranged forces of the Born charges. A mode's diffusivity sums its couplings to the others by the heat flux, and we gave that sum's delta function a Gaussian's standard deviation of 1.6 meV, which is four spacings of the lower half of the modes. The modes have Bose–Einstein statistics, and the structure is frozen at every temperature. Anharmonicity, the long free paths of sound waves, any electrons' heat and a film's interfaces are left out.", "known_error": "It usually reads low, and it failed its check on films. For about 55 bulk oxide glasses at room temperature, it gave a median 0.8 of the measured value, and 0.65 to 1.1 for eight in ten. About a quarter of those were measured as diffusivities, which we multiplied by our own heat capacities. For 19 oxide and nitride films the median was 0.8 too, but that range was 0.5 to 1.6, and it predicted the changes between one laboratory's films no better than assuming none. In–Zn and In–Ga–Zn oxides read 0.45 to 0.75, and no oxide of Hf or Zr could be checked. Other temperatures are nearly unchecked, and the cold values can be much lower still, as Si₃N₄'s was at 100 K.", "numerical_tests": "In tests on three to fourteen oxide cells each, other k-points, a higher cutoff or HSE06 moved the value at 300 K by under 2%. Twice the atoms moved Al₂O₃'s by 2%, and SiO₂'s by −1 ± 8%. VASP's force constants, with our own sum, agreed within 3% in two cells.", "cautions": ["Some of these results are doubtful; see the notes after them."], "at_300_k_w_per_m_k": 1.33, "its_standard_error_over_the_cells": 0.03, "by_cell_at_300_k_w_per_m_k": {"1": 1.38, "2": 1.25, "3": 1.38, "4": 1.3, "5": 1.28, "6": 1.4}, "thermal_diffusivity_at_300_k_mm2_per_s": 0.58, "by_temperature_w_per_m_k": {"100 K": 0.519, "150 K": 0.817, "200 K": 1.04, "250 K": 1.21, "300 K": 1.33, "400 K": 1.49, "500 K": 1.59, "600 K": 1.65}, "notes_on_the_results": {"cautions": ["In cell 1, halving or doubling the Gaussian changes the value at 100 K by 11%."]}}, "minimum_thermal_conductivity": {"method": "Cahill and Pohl's formula, for comparison, with the speeds of sound from Voigt's averages of VASP's r²SCAN+rVV10 elastic constants. For those a learned potential proposed how the ions follow a strain.", "known_error": "For about 75 oxides and nitrides, the value at 300 K was a median 1.0 times the measured one, and 0.7 to 1.6 for eight in ten. Such cells' Young's moduli average about a fifth under the measured ones, so the speeds are probably a tenth low.", "longitudinal_and_transverse_speeds_km_per_s": [7.89, 4.38], "at_300_k_w_per_m_k": 1.4, "at_high_temperature_w_per_m_k": 1.8}, "thermodynamics": {"method": "Our harmonic sums over the same r²SCAN+rVV10 modes of our DFT code, at constant volume.", "known_error": "They weren't checked against measurements. They leave out anharmonicity, expansion, the glass transition and the configurational entropy.", "heat_capacity_j_per_g_k": {"100 K": 0.223, "150 K": 0.391, "200 K": 0.54, "250 K": 0.664, "300 K": 0.765, "400 K": 0.91, "500 K": 1.0, "600 K": 1.06}, "vibrational_entropy_at_300_k_j_per_k_and_mole_of_atoms": 12.9, "zero_point_energy_mev_per_atom": 95.8}, "vibrations": {"method": "Our sums over the same harmonic r²SCAN+rVV10 modes and Allen–Feldman diffusivities of our DFT code, with the cells pooled. A participation ratio is 1 where all atoms share a mode's energy equally.", "known_error": "They weren't checked against measurements. In four cells of various glasses, VASP's wavenumbers agreed within about 5 cm⁻¹ (root mean square). So small a cell describes the lowest band poorly, and overstates a localised mode's participation ratio.", "columns": ["per cent of the modes", "their mean diffusivity in mm²/s", "per cent of the conductivity at 300 K", "their mean participation ratio at Γ", "per cent of the infrared intensity at Γ, by the Born charges of every cell"], "by_wavenumber_per_cm": {"0 to 100": [2.4, 1.308, 8.6, 0.31, 0.3], "100 to 200": [10.6, 0.774, 21.7, 0.49, 1.6], "200 to 300": [13.9, 0.678, 23.1, 0.49, 3.7], "300 to 400": [14.2, 0.61, 19.2, 0.49, 8.0], "400 to 500": [11.7, 0.505, 11.3, 0.48, 9.7], "500 to 600": [10.3, 0.431, 7.1, 0.44, 10.2], "600 to 700": [9.8, 0.327, 4.2, 0.37, 14.6], "700 to 800": [8.9, 0.255, 2.4, 0.28, 17.1], "800 to 900": [6.9, 0.221, 1.2, 0.2, 13.9], "900 to 1000": [5.4, 0.203, 0.7, 0.14, 9.1], "1000 to 1100": [3.9, 0.18, 0.3, 0.09, 7.4], "1100 to 1200": [1.8, 0.18, 0.1, 0.06, 3.9], "1200 to 1300": [0.2, 0.084, 0.0, 0.02, 0.6]}}, "dielectric_response": {"method": "Perturbation theory in r²SCAN+rVV10 by our DFT code, on a shifted 2×2×2 mesh, with the ions' part from the harmonic modes at Γ. One soft mode can dominate that part in a cell, so these are medians over every cell.", "known_error": "These weren't themselves checked against measurements. In 356 oxide cells both constants were a median 2% above those of a method in VASP, whose static constant erred by about 25% against measured oxides. That one was 1.6 to 1.8 times too high for five of nine films with much La or Zr, and only 0.4 to 0.6 of the four highest measured constants, those of Nb₂O₅, SrTa₂O₆, LaLuO₃ and a bismuth borate.", "electronic_dielectric_constant": 2.84, "static_dielectric_constant": 7.74, "mean_born_charges_e": {"Al": 2.77, "N": -2.1, "O": -1.83, "Si": 3.16}}, "run_times": ["r²SCAN+rVV10 relaxation, perturbation theory with a field and Allen–Feldman sums in our DFT code, 6 runs (97 to 99 atoms): 288 to 332 s each on 16 vCPUs (AMD EPYC)."]}